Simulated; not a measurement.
{"formula": "AlCrF6", "space_group": "R-3", "property": "dielectric response", "method": {"name": "r²SCAN+U (U = 1 eV on Cr) finite displacements for the vibrations and the Born charges, by forces and Berry phases, and HSE06 perturbation theory for the electronic permittivity, at 0 K, in its magnetic order", "program": "dft", "known_error": "In our tests of this method on magnetic insulators in which HSE06 gave a value, most of them with a U, the electronic permittivity was typically 5% from the measured one (12 crystals, whose mean errors reached 10%), and the static one typically 7% (15, many measured at room temperature, whose mean errors reached 21%)."}, "notes": ["Perturbation theory here doesn't take r²SCAN with spin, so the electronic permittivity is HSE06's, on the same structure.", "The indices and the reflectance, at normal incidence, hold well below the gap and above the vibrations, and the polarisability is by Clausius and Mossotti's relation. A single permittivity is a mean over directions, and the single index and the reflectance follow from the mean electronic permittivity. The principal indices are listed lowest first, and the birefringence is their spread.", "Tensors have x along a and y in the plane of a and b, and a Born tensor is that of the atom at its site's listed position, with a row for each direction of the field.", "The listed frequencies are harmonic, at Γ and transverse, with each degenerate set given once. Stability away from Γ wasn't calculated.", "The remaining notes are on the crystal's structure and ground state.", "In our tests on five chlorides and bromides, the gap in r²SCAN with a U was up to 1.5 eV too narrow. We have tested no fluoride, whose gap may be several eV too narrow.", "r²SCAN+U can choose the wrong magnetic order, or give one to a crystal that really has none."], "caution": "The crystal's structure or ground state is in some doubt; see the notes after the results.", "values": {"static_permittivity": 5.05, "electronic_permittivity": 2.2, "ionic_permittivity": 2.85, "refractive_index": 1.48, "principal_refractive_indices": [1.481, 1.481, 1.489], "birefringence": 0.008, "reflectance_below_the_gap": 0.038, "electronic_polarisability_Å3_per_formula_unit": 6.12, "static_permittivity_tensor": [[4.89, 0, 0], [0, 4.89, 0], [0, 0, 5.38]], "electronic_permittivity_tensor": [[2.19, 0, 0], [0, 2.19, 0], [0, 0, 2.22]], "born_charges_e": [{"site": "Al", "mean": 3.32, "tensor": [[3.25, 0.45, 0], [-0.45, 3.25, 0], [0, 0, 3.45]]}, {"site": "Cr", "mean": 3.17, "tensor": [[3.15, -0.12, 0], [0.12, 3.15, 0], [0, 0, 3.21]]}, {"site": "F", "mean": -1.08, "tensor": [[-1.31, -0.35, 0.57], [-0.24, -0.82, 0.26], [0.55, 0.29, -1.11]]}], "infrared_active_frequencies_cm-1": [226, 262, 307, 316, 496, 502, 585, 592], "permittivity_that_each_adds": [0.07, 0.05, 0.55, 0.8, 0.2, 0.0, 0.45, 0.72], "other_optical_frequencies_cm-1": [142, 225, 329, 351, 507, 675], "highest_polar_longitudinal_frequency_cm-1": 767}, "structure": {"cell": {"a": 4.907, "c": 12.886}, "sites": [["Al", "3a", 0, 0, 0], ["Cr", "3b", 0, 0, 0.5], ["F", "18f", 0.0106, 0.3953, 0.7475]], "relaxed_in": "r²SCAN+U (U = 1 eV on Cr)", "starting_structure": "a calculated one from the Alexandria database"}, "ground_state": {"method": "r²SCAN+U", "program": "dft", "energy_above_hull_meV_per_atom": 6, "magnetic_order": "ferromagnetic", "kind_of_order_is_decided_in_this_method": false}, "notes_on_the_results": {"notes": ["Of the 2.85 that the ions add to the mean permittivity, 0.80 comes from the vibration at 316 cm⁻¹ (kinetic energy 52% F, 32% Cr and 16% Al), 0.72 from that at 592 cm⁻¹ (76% F and 16% Al) and 0.55 from that at 307 cm⁻¹ (69% F, 17% Cr and 14% Al). The polar vibrations' mean frequency, weighted by what each adds and taken over inverse squares, is 385 cm⁻¹. That leaves out those under 262 cm⁻¹, which together add only 0.07.", "The lowest optical vibration's kinetic energy is 100% F, and the highest one's 100% F.", "The structure's symmetry forbids piezoelectricity.", "For comparison, the crystal was relaxed again and calculated wholly in PBEsol, with a U of 2.8 eV on Cr. Its volume there is 1.7% larger. Its gap on the k-mesh is then 3.27 eV. That gives a mean electronic permittivity of 2.41 and a static one of 5.41, with the lowest vibration at 126 cm⁻¹. That relaxation, and any run in PBEsol with phonons or Berry phases, count in this record's times, but not in its values.", "The remaining notes are on the crystal's structure and ground state.", "The magnetic order is undecided, since the lowest states are too close to rank with confidence.", "The gap depends on the order: in r²SCAN+U and on the same k-points, another state, with opposed spins and no net moment, has a gap that is 0.16 eV wider."]}, "run_times": {"this_property": ["r²SCAN+U finite-difference Γ-point phonons with their ground state (8 atoms, 100 k-points, spin-polarised): 28 s on 16 vCPUs (AMD EPYC).", "r²SCAN+U single point with Berry-phase polarisation, 9 runs (8 atoms, 5×5×5 k-mesh, spin-polarised): 4 to 14 s each on 4 vCPUs (AMD EPYC), summing to 99 s.", "HSE06 single point (8 atoms, 3×3×3 k-mesh, spin-polarised): 6 s on 16 vCPUs (AMD EPYC).", "HSE06 DFPT permittivity and Born charges with their ground state (8 atoms, 3×3×3 k-mesh, further k-points of its own for the field's response, spin-polarised): 25 s on 16 vCPUs (AMD EPYC).", "PBEsol+U single point, 2 runs (8 atoms, spin-polarised): 6 s (100 k-points) and 8 s (432 k-points) on 4 vCPUs (AMD EPYC).", "PBEsol+U relaxation (8 atoms, 100 k-points, spin-polarised, 6 steps): 10 s on 4 vCPUs (AMD EPYC).", "PBEsol+U single point with band energies, 3 runs (8 atoms, 432 k-points, spin-polarised): from 10 s (bands at 24 k-points) to 16 s (bands at 146 k-points) on 4 vCPUs (AMD EPYC), summing to 39 s.", "PBEsol+U DFPT Γ-point phonons, permittivity and Born charges with their ground state (8 atoms, 100 k-points, further k-points of its own for the field's response, spin-polarised): 18 s on 16 vCPUs (AMD EPYC).", "Together these used 31 vCPU-minutes."]}}